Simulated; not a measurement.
{"molecule": "CH2(SiH3)2", "what": "The cross section and rate for the ionisation of 1,3-disilapropane by electrons, with its polarisability, in the gas", "formula": "CH8Si2", "smiles": "[SiH3]C[SiH3]", "about": "Each species is calculated as one molecule in vacuum, in its lowest form found. Molecules are chosen to fill series, and some have never been made.", "series": ["The ions of carbosilanes, in the gas"], "method": {"structure": "The lowest form found of the neutral, a singlet, from starts that the learned potential OrbMol-v2 proposed. It was relaxed in ωB97X-D3(BJ), in PySCF.", "cross_section": "The binary-encounter-Bethe (BEB) model of Kim and Rudd (Phys. Rev. A 50, 3954), a formula with no fitted constant, on the binding and kinetic energies of Hartree–Fock orbitals from PySCF 2.15.1. Those are in def2-TZVP. The level with the largest share (97%) of the orbital that ωB97X-D3(BJ)'s ion lacks is moved to ωB97M-V's vertical ionisation energy, as is any that lies above that, and the others keep Hartree–Fock's energies, which are often too deep. The rates depend strongly on those levels, so they're rougher than the peak. It's the total over all the ions that a collision gives, but leaves out excitation followed by autoionisation. Orbitals of like energies are listed together. Atoms beyond Ne have that basis uncontracted, and SBKJC core potentials, after Huo and Kim (Chem. Phys. Lett. 319, 576). Ionisation from those cores is left out.", "on_G₀W₀'s_levels": "The same sum, on ωB97X-D3(BJ)'s orbitals in that basis, with their binding energies from PySCF's G₀W₀ (density-fitted, by analytic continuation), and with no level moved. Each estimates a band of the photoelectron spectrum, without spin–orbit coupling, though beyond about 20 eV a real band often breaks up into satellites. Levels that DFT puts deeper than 40 eV only keep DFT's energies, and are marked so. A level's make-up is Löwdin's, in the free atoms' orbitals.", "dipole_and_polarisability": "ωB97M-V without its VV10 term, in PySCF, with all electrons in x2c-TZVPPall and diffuse functions. The polarisability is the electronic part alone, from the dipole in small static fields."}, "checks_against_measurements": ["On 13 measured peak cross sections of main-group molecules (etchants, CO2 and halides of Si, Ga, Ge and Sn), BEB on Hartree–Fock's levels is off by a mean of 1.54 Å² (20.6%), and it misses the limits that were set beforehand (20% in values, 50% in their differences, and 85% of those with the right sign). Its mean signed error is -9.8%, and its largest is 3.71 Å². Its differences between related molecules are 38% off, and 10 of the 11 that are clearly not zero have the right sign. On those 13, BEB on G₀W₀'s levels is off by 22.7%, and misses the limits too. On 7 more (alcohols, oxides of nitrogen and C2H2), which are too few to judge, the two are off by 12.5% and 20.6%, or 16.1% and 19.5% with a rough value for SiMe4.", "The rates, and the cross sections away from the peak, aren't checked.", "On 240 measured photoelectron bands up to 20 eV, of 50 small closed-shell molecules with no metal (matched in order), G₀W₀ is off by a mean of 0.24 eV (1.6%) and at most 1.0 eV, which passes the limit of 3% that was set beforehand. On 58 measured first bands of closed shells, many with heavy atoms, G₀W₀ is off by a mean of 0.15 eV (1.3%) and at most 0.5 eV, which passes the limit of 3% that was set beforehand. Radicals' aren't checked.", "On 16 measured polarisabilities (of hydrides, halides, three metallocenes and OsO4), ωB97M-V is off by a mean of 0.31 Å³ (3.6%), which passes the limit of 6% that was set beforehand, as do its trends. Its mean signed error is -2.2%, and its largest is 0.93 Å³. Its differences between related molecules are 11% off, and 23 of the 23 that are clearly not zero have the right sign."], "vertical_ionisation_energy_eV": {"ωB97M-V": 10.97, "PBE0-D3(BJ)": 10.74, "r²SCAN-D4": 10.6, "B2GP-PLYP-D3(BJ)": 10.95, "CCSD(T)": 11.07}, "Hartree–Fock_orbitals_[binding_eV,kinetic_eV,electrons]": [[11.8, 23.2, 2, "moved to the ionisation energy"], [12.4, 20.7, 2], [12.9, 15.1, 2], [12.9, 17.1, 2], [13.2, 16.1, 2], [14.2, 17.9, 2], [15.9, 22.3, 2], [18.9, 13.5, 2], [19.4, 10.3, 2], [26.0, 28.9, 2], [305.0, 435.9, 2]], "BEB_cross_section_Å²": {"12 eV": 0.13, "15 eV": 1.4, "20 eV": 4.21, "30 eV": 8.16, "50 eV": 10.8, "70 eV": 11.1, "100 eV": 10.4, "200 eV": 7.83, "500 eV": 4.39, "1000 eV": 2.61}, "its_peak": {"eV": 64, "Å²": 11.1}, "BEB_rate_coefficient_for_Maxwellian_electrons_m³_per_s": {"kT = 2 eV": {"value": 1.8e-16, "with_the_methods'_highest_and_lowest_ionisation_energies": [1.8e-16, 2e-16]}, "kT = 3 eV": {"value": 1.9e-15, "with_the_methods'_highest_and_lowest_ionisation_energies": [1.9e-15, 2e-15]}, "kT = 5 eV": {"value": 1.4e-14, "with_the_methods'_highest_and_lowest_ionisation_energies": [1.4e-14, 1.5e-14]}, "kT = 10 eV": {"value": 7.9e-14, "with_the_methods'_highest_and_lowest_ionisation_energies": [7.9e-14, 8.1e-14]}}, "on_G₀W₀'s_levels": {"G₀W₀_levels_[binding_eV,kinetic_eV,electrons,make-up]": [[11.3, 23.0, 2, "42% C 2p, 28% H 1s"], [11.9, 20.9, 2, "48% H 1s, 24% C 2p"], [12.4, 15.1, 2, "60% H 1s, 37% Si 3p"], [12.5, 17.1, 4, "54% H 1s, 31% Si 3p"], [13.5, 18.0, 2, "35% H 1s, 32% Si 3p"], [15.0, 22.3, 2, "53% C 2p, 34% H 1s"], [17.6, 14.3, 2, "43% H 1s, 33% Si 3s"], [18.0, 10.3, 2, "45% Si 3s, 37% H 1s"], [22.8, 28.8, 2, "48% C 2s, 26% H 1s"], [279.3, 435.5, 2, "99% C 1s", "DFT's"]], "BEB_cross_section_Å²": {"12 eV": 0.088, "15 eV": 1.69, "20 eV": 4.83, "30 eV": 9.02, "50 eV": 11.7, "70 eV": 11.9, "100 eV": 11.1, "200 eV": 8.3, "500 eV": 4.63, "1000 eV": 2.75}, "its_peak": {"eV": 62, "Å²": 11.9}, "BEB_rate_coefficient_for_Maxwellian_electrons_m³_per_s": {"kT = 2 eV": 2.1e-16, "kT = 3 eV": 2.2e-15, "kT = 5 eV": 1.6e-14, "kT = 10 eV": 8.8e-14}, "agreement": "Its first level, at 11.30 eV, is 3% above ωB97M-V's vertical ionisation energy. Its peak is 8% above that on Hartree–Fock's levels, and its rate at kT = 3 eV is 16% above theirs."}, "in_ωB97M-V": {"dipole_moment_D": 0.89, "mean_polarisability_Å³": 10.2}, "atoms_in_ωB97X-D3(BJ)_Å": "Si 0.000 0.000 0.000; C 1.356 -0.132 1.281; Si 2.877 -1.012 0.644; H -0.413 -1.355 -0.444; H -1.190 0.701 0.545; H 0.490 0.752 -1.183; H 0.972 -0.666 2.155; H 1.635 0.874 1.611; H 2.525 -2.391 0.220; H 3.929 -1.093 1.689; H 3.430 -0.288 -0.528", "run_times": ["ωB97X-D3(BJ) relaxations of a neutral species, with its vibrations, and its single points in four functionals and with spin–orbit coupling, and its ions at that structure, its Hartree–Fock orbitals and its dipole in small fields, in PySCF (11 atoms): 367 s on 4 vCPUs (AMD EPYC).", "ωB97X-D3(BJ) single points of a neutral and its cation, with the neutral's Hartree–Fock orbitals and G0W0 levels, in PySCF (11 atoms): 30 s on 4 vCPUs (AMD EPYC)."]}